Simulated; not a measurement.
{"formula": "CrIr2Al8", "space_group": "Immm", "property": "electric field gradients and quadrupole couplings", "method": {"name": "r²SCAN", "program": "dft", "known_error": "These runs use the DFT code's usual PAW data, as the ground state did."}, "notes": ["The gradients are for atoms at rest. Vzz is the tensor's principal value of largest size. A coupling is the size of eQVzz/h, for the isotope's tabulated quadrupole moment Q (Stone, IAEA, INDC(NDS)-0833, 2021). A site's number counts its element's sites in the structure's order.", "Spin–orbit coupling is left out, which can move the gradients at and beside Ir. In our tests it moved some heavy elements' by next to nothing, and Bi's in Bi₂Se₃ by over half.", "The gradients are those of the magnetic state, whose order, uneven filling of the orbitals or slight distortion can give a site a gradient or an asymmetry that the structure's symmetry forbids. Where it makes a site's atoms differ, the largest is given. An NQR line leaves out the hyperfine field of that order, which would split it.", "The remaining notes are on the crystal's structure and ground state.", "r²SCAN puts the magnetic metals Cr, Fe and Co too low in energy beside many of their compounds, so one that has been made can seem unstable, most of all where that element is among its competing phases.", "r²SCAN can give a metal moments that are too large, or that the real one lacks, and can choose the wrong order."], "caution": "Some of these results are doubtful; see the notes after them.", "structure": {"cell": {"a": 4.028, "b": 7.409, "c": 10.863}, "sites": [["Cr", "2a", 0, 0, 0], ["Ir", "4i", 0, 0, 0.2983], ["Al", "4h", 0, 0.1877, 0.5], ["Al", "4j", 0.5, 0, 0.1438], ["Al", "8l", 0, 0.2785, 0.1583]], "relaxed_in": "r²SCAN", "starting_structure": "a calculated one from the Alexandria database"}, "values": {"sites": {"Cr": {"Vzz_1e21_V_per_m2": -2.67, "asymmetry": 0.03, "isotope": "53Cr", "quadrupole_coupling_size_MHz": 9.67, "highest_NQR_line_MHz": 4.83}, "Ir": {"Vzz_1e21_V_per_m2": -16.1, "asymmetry": 0.69, "Vzz_axis": "along b", "isotope": "191Ir", "quadrupole_coupling_size_MHz": 318, "highest_NQR_line_MHz": 171}, "Al1": {"Vzz_1e21_V_per_m2": -2.34, "asymmetry": 0.4, "isotope": "27Al", "quadrupole_coupling_size_MHz": 8.3, "highest_NQR_line_MHz": 2.42}, "Al2": {"Vzz_1e21_V_per_m2": 4.34, "asymmetry": 0.47, "isotope": "27Al", "quadrupole_coupling_size_MHz": 15.4, "highest_NQR_line_MHz": 4.44}, "Al3": {"Vzz_1e21_V_per_m2": 1.52, "asymmetry": 0.76, "isotope": "27Al", "quadrupole_coupling_size_MHz": 5.38, "highest_NQR_line_MHz": 1.48}}}, "ground_state": {"method": "r²SCAN", "program": "dft", "energy_above_hull_meV_per_atom": 32, "magnetic_order": "antiferromagnetic"}, "notes_on_the_results": {"notes": ["By Löwdin's projections in the DFT code, Ir's d orbitals hold 8.19 electrons, and dxy + dx²−y² − (dxz + dyz)/2 − dz² is −0.01, with z along the axis of Vzz. These counts move charge from anions to cations, so they compare only between sites with like neighbours, and to about 0.03 electron. A positive imbalance makes Vzz more positive, but uneven p orbitals, which aren't counted, often outweigh it.", "The gradient at Ir is less sure than the known error says.", "At Cr, Al1, Al2 and Al3, a coarser mesh of k-points may change the gradient by up to a quarter, or by 0.04 × 10²¹ V/m² where it is small."]}, "run_times": {"this_property": ["r²SCAN single point with electric field gradients (22 atoms, 528 k-points, spin-polarised): 60 s on 16 vCPUs (Intel Xeon).", "r²SCAN single point with electric field gradients on a coarser k-mesh as a check (22 atoms, 270 k-points, spin-polarised): 65 s on 4 vCPUs (Intel Xeon).", "r²SCAN single point (22 atoms, 270 k-points, spin-polarised): 30 s on 16 vCPUs (AMD EPYC).", "Together these used 28 vCPU-minutes."]}}